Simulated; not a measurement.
{"material": "KSbO₃/LaAl₀.₇₅Lu₀.₂₅O₃ on LaAl₀.₇₅Lu₀.₂₅O₃(001)", "family": "junctions of perovskite oxides", "design": {"substrate": "LaAl0.75Lu0.25O3", "face": "001", "first": "KSbO3", "second": "LaAl0.75Lu0.25O3"}, "method": "PAW at 520 eV. Each layer is relaxed in r²SCAN as a strained bulk crystal. Its band edges are those of a dielectric-dependent hybrid, which is PBE0 with its share of exact exchange set once to the inverse of the layer's electronic permittivity in r²SCAN. r²SCAN adds the shifts from a finer k-mesh and from spin–orbit coupling. The potentials at the atoms of an r²SCAN superlattice line up the two layers, whose middles are held while the interfaces relax, and the barriers are the mean of its two interfaces'.", "check_against_measurements": {"summary": "The barrier for holes was compared with five measured junctions (Schafranek et al., 2011; Treske et al., 2015; Baniecki et al., 2017; Kim et al., 2019; Hoffmann et al., 2026), which are too few for a verdict. Two of the five are photoemission values that their authors think 0.3 and 0.4 eV too small, and two more junctions were left out since laboratories disagree. Its mean error was 0.58 eV in a value, more than the measured values' mean size of 0.34 eV, and 0.43 eV in a change between two junctions, which beats predicting no change (0.73 eV) only through one of the five. Two barriers calculated as 1.1 eV were measured as 0.16 and 0.30 eV, and one calculated as −0.54 eV as 0.15 eV. HSE06, which hadn't been chosen beforehand, did better on the same five, with 0.37 eV in a value and 0.16 eV in a change. The barrier for electrons did worse than predicting no change, with a mean error of 1.2 eV on six junctions, whose values were derived from valence offsets and gaps, or from tunnelling fits that their authors call underestimates (Kim et al., 2017 and 2019; Cho et al., 2021). Alloys and the gaps are unchecked.", "properties": {"barrier for holes": {"bar": "missed, with too few cases, an error in a change of 0.43 eV, against a bar of 0.35 and 0.73 for predicting no change, and an error in a value of 0.58 eV, against a bar of 0.17", "least_change_taken_as_resolved": "0.75 eV"}}, "failed": {"barrier for electrons": "an error in a change of 0.83 eV, against a bar of 0.13 and 0.27 for predicting no change"}}, "no_result": "The superlattice has next to no gap in r²SCAN, so electrons cross between its layers, and its potential doesn't give the offsets.", "run_times": ["r²SCAN relaxation of a strained layer in the DFT code, 4 runs (20 atoms): 21 to 70 s each on 16 vCPUs (AMD EPYC, Intel Xeon).", "r²SCAN bands and permittivity of a strained layer in the DFT code, 2 runs (20 atoms): 75 to 153 s each on 16 vCPUs (AMD EPYC, Intel Xeon).", "r²SCAN, HSE06, dielectric-dependent hybrid and spin–orbit levels of a strained layer in the DFT code, 2 runs (20 atoms): 127 to 200 s each on 16 vCPUs (AMD EPYC).", "r²SCAN relaxation of the superlattice (120 atoms): 694 s on 16 vCPUs (Intel Xeon)."]}